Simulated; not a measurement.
{"formula": "LaNb3O9", "space_group": "C2", "property": "refractive index and optical absorption", "method": {"name": "r²SCAN by independent particles, moved to HSE06's gap, without excitons, local fields, phonons or spin–orbit coupling", "program": "dft", "known_error": "In our tests on 54 crystals with direct gaps over 1.2 eV, it missed the refractive index measured below the gap by 3% on average, while Abbe numbers were about a quarter too high, and absorption near the edge was often only half the measured."}, "notes": ["r²SCAN misplaces the f levels of La, so the transitions from or to them are unreliable.", "The onsets share the error of HSE06's gap. In our tests on 25 oxides of early transition metals to which it gave 2 to 4 eV, HSE06 missed the measured gap, mostly an edge of absorption, by 0.4 eV on average, and was usually too wide.", "Coordinates of k are in the reciprocal axes of the conventional cell.", "The remaining notes are on the crystal's structure and ground state.", "The gap in r²SCAN is typically 20 to 30% too narrow, by our tests."], "caution": "The crystal's structure or ground state is in some doubt; see the notes after the results.", "structure": {"cell": {"a": 16.776, "b": 5.578, "c": 9.688, "beta": 125.5}, "sites": [["La", "4c", 0.1691, 0, 0.3373], ["Nb", "4c", 0.0755, 0.501, 0.4109], ["Nb", "4c", 0.0844, 1.0042, 0.9174], ["Nb", "4c", 0.2479, 1.0007, 0.762], ["O", "2a", 0, 0.9838, 0], ["O", "2b", 0, 0.4761, 0.5], ["O", "4c", 0.0092, 0.2203, 0.2527], ["O", "4c", 0.009, 0.7403, 0.249], ["O", "4c", 0.164, 0.7403, 0.0972], ["O", "4c", 0.1659, 0.2214, 0.0984], ["O", "4c", 0.1662, 0.978, 0.8364], ["O", "4c", 0.1734, 0.2219, 0.5761], ["O", "4c", 0.1736, 0.7238, 0.5767], ["O", "4c", 0.1751, 0.4663, 0.3512]], "relaxed_in": "r²SCAN", "starting_structure": "a calculated one from the Alexandria database"}, "values": {"refractive_index_at_long_wavelengths": 2.19, "electronic_permittivity": 4.81, "refractive_index_at_589_nm": 2.27, "refractive_index_at_589_nm_by_polarisation": {"along b": 2.25, "at 56° from c": 2.28, "at 21° from a": 2.29}, "birefringence_at_long_wavelengths": 0.036, "birefringence_at_589_nm": 0.042, "abbe_number": 21, "onset_of_direct_absorption_at_1_per_μm_eV": 4.04, "onset_above_band_gap_eV": 0.5, "onset_of_direct_absorption_at_10_per_μm_eV": 4.58, "direct_absorption_at_589_nm_per_μm": 0, "efficiency_of_an_ideal_solar_cell_0.5_μm_thick_by_direct_absorption_percent": 0.2}, "ground_state": {"method": "r²SCAN", "program": "dft", "energy_above_hull_meV_per_atom": 25, "magnetic_order": "none"}, "notes_on_the_results": {"notes": ["Every transition is moved up by 0.95 eV, which makes the least direct gap 3.72 eV, as in HSE06. The band gap in HSE06 is 3.54 eV, and without phonons nothing is absorbed between the two.", "The transition across r²SCAN's least direct gap, at a point near k = (0.53, 0, −0.2), is weak: its Kane energy 2|p|²/m is 0.06 eV, as a mean over polarisations. The first transition at that point whose mean Kane energy is 1 eV or more lies 1.30 eV higher.", "Direct absorption that is under 1 per μm, but can still matter in a thick piece, begins at the least direct gap of 3.72 eV.", "Some polarisation reaches 1 per μm at 4.00 eV, and at 4.16 eV all of them do, a spread of 0.16 eV. The first polarisation lies at 25° from a and the last at 59° from c, 89° apart.", "Up to 11 eV, the mean ε₂, smoothed, has peaks of 8.3 at 6.5 eV and 4.8 at 9.4 eV.", "The remaining notes are on the crystal's structure and ground state.", "The crystal lies 25 meV per atom above another structure of this formula, one from Alexandria in space group P2_1/m."]}, "run_times": {"this_property": ["HSE06 single point with band energies (26 atoms, 36 k-points, bands at 7 k-points): 79 s on 16 vCPUs (AMD EPYC).", "r²SCAN single point with independent-particle optics, 2 runs (26 atoms, 45 k-points): 84 s (1 k-point for the optics, 96 empty bands) and 25 min (133 empty bands) on 4 vCPUs (AMD EPYC).", "Together these used 2.1 vCPU-hours."]}}